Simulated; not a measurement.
{"subject": "2H-MoSe₂ with P on 6.25% of the Se sites (2.0×10²¹ cm⁻³)", "series": ["Dopants on 6.25% of the Se sites of 2H-MoSe₂ (2.0×10²¹ cm⁻³)", "P on Se in 2H-MoSe₂"], "host": {"name": "2H-MoSe₂", "space_group": "P6_3/mmc", "conventional_vectors_ang": {"a": [3.305, 0.0, 0.0], "b": [-1.653, 2.863, 0.0], "c": [0.0, 0.0, 13.093]}, "about": "Its lattice was relaxed beforehand in our DFT code, with r²SCAN+rVV10. It's the bulk layered crystal, and not a monolayer. Where the cell has several layers, only one holds a dopant.", "conduction_edge_at": "0.54 of the way from Γ to K", "valence_edge_at": "Γ"}, "cell": {"about": "One neutral dopant in a periodic cell with the undoped lattice, so the dopants form an ordered array, all of them substitutional, with no pairs, clusters or compensating defects. It doesn't show whether so much can be dissolved, or how much of it would be active in a real sample. In particular, one neutral dopant can't form a negative DX centre by taking another's electron.", "formula": "Mo8Se15P", "nearest_dopants_apart_ang": 6.6, "vectors_ang": [[3.305, -5.725, 0.0], [-6.611, 0.0, 0.0], [0.0, 0.0, -13.093]]}, "structure": {"method": "r²SCAN+rVV10 in VASP 6.6.1 (our patched build), on a k-mesh of 4×4×4, shifted off Γ, with our own optimiser. PBEsol first relaxed 6 starts with no symmetry in a cell of 72 atoms: the dopant on its site, with its neighbours moved out or in, with a bond broken in either of two ways, and shaken. r²SCAN+rVV10 then relaxed the lowest few there, each with the symmetry that it nearly had, and the best once more with no symmetry and a bond stretched. The lowest, and up to three others that might be lower at this concentration, were then relaxed in this cell. A form with less symmetry is taken only if it's lower by about 0.03 eV. In r²SCAN+rVV10, a dopant whose valence differs from the replaced atom's began with a moment, and unless one is given lost it, or was lower without it. A hybrid's own relaxation, which wasn't run, might trap a carrier that this leaves free.", "site": "Se site, beside 3 Mo", "point_group": "3m", "keeps_the_site's_symmetry": true, "dopant's_move_ang": 0.1, "bonds_ang": ["Mo 2.396", "Mo 2.396", "Mo 2.396"], "the_replaced_atom's_bonds_ang": ["Mo 2.530", "Mo 2.530", "Mo 2.530"], "atoms_near_the_dopant_ang": ["P 0.000 0.000 0.000", "Mo 1.631 -0.942 1.481", "Mo -1.631 -0.942 1.481", "Mo 0.000 1.884 1.481", "Se 0.000 0.000 3.179"]}, "lattice_strain": {"method": "r²SCAN+rVV10 in VASP 6.6.1 (our patched build): the doped cell's stress, less the undoped cell's and corrected for the plane waves' cutoff and the forces left on its atoms, over the host's stiffness. This is the strain that would free the cell, to first order, averaged over the dopant's orientations. It includes the free carriers' own effect. The bands below are at the undoped lattice, and the gap's further change is the undoped host's under this strain, in r²SCAN+rVV10.", "known_error": "Against measured lattices, for 17 dopants in Si, Ge, diamond, GaAs, GaSb and two oxides, the median error in the strain over the dopants' density was 0.25 Å³, or 9%, with every sign right, which passed our check. In those oxides, Nb's in SrTiO₃ was 1% too large, and Sn's in In₂O₃ 37% too small. It has no layered host. ", "mean_linear_strain_percent": -0.415, "by_axis_percent": {"across c": 0.168, "along c": -1.582}, "linear_strain_over_the_dopants'_density_ang3": -2.06, "gap's_further_change_eV": -0.082}, "bands": {"method": "Each method is a self-consistent run in VASP 6.6.1 (our patched build) on the structure above, with a Gaussian smearing of 0.08 eV and no spin–orbit coupling. Our own script unfolds its orbitals by projecting them on the host's Bloch states. A doped cell's band edge is where most of the weight of the host's edge state has gone, so the dopant's own states may lie in the gap beyond it. Where the dopant splits degenerate states, an edge or valley is the mean of those that fold onto one k-point of the cell. Changes are from the same cell with no dopant, and an edge's own shift is against the mean potential at the cores of the host's atoms beyond the dopant's neighbours. A share on an atom is that of the weight within all the atoms' spheres. Carriers count as free where over half of their orbital (or 35%, if that gives a whole number of them) lies on the host's few states nearest the edge, or nearly all on its nearest dozen, and the edge itself holds some. Two filled orbitals that share one such state evenly count as one. The plane waves reach 330 eV, with the PAW files Mo_sv, P_GW and Se_GW. The undoped host's Fermi surface for that many carriers comes from fine k-meshes of its primitive cell, in the same method, at 0 K, and gives the rigid bands' values. The unfolded band's shift and slope at 4 pairs of k-points then give the values with the dopant, and those with the same carriers in a uniform background in its place. Those points lie away from the array's Bragg planes, on HSE06's surface for the nearest of 0.5, 1, 2 or 3 carriers in the cell. An ordered array also slows an orbital just by mixing in the host's states that it folds nearby, as a random alloy wouldn't. So the slope is divided by that which the same mixture of up to 14 of the nearest would have in the rigid bands. The Fermi level and the edges keep the array's repulsion between those states, except among nearly level ones, whose mean is taken. The optical mass is ne²/ε₀ωp², with ωp unscreened, so a measured plasma edge lies lower by about √ε∞. It has no enhancement by phonons. None of these functionals has the carriers' dynamical screening, which narrows a real doped crystal's gap, and only the hybrid has part of their exchange.", "known_error": "The masses missed our check against measured plasma energies: for 10 pairs of host and dopant, HSE06's median error was 32%, and the meta-GGAs' 19 to 34%. In HSE06, Mo in In₂O₃ got no mass, and counts as a miss. P in Ge was within 1%, Sn in In₂O₃ about 10% too light, C in GaAs 45% too heavy, and Nb in SrTiO₃ 65% too light. Two labs' masses for Al in ZnO themselves differ by a factor of 1.8. The rise of the absorption edge, or of the Fermi level over the valence edge, missed our check: for 10 donors in oxides and GaN, HSE06's was always above the measured one, by a median of 0.24 eV, or 82%, and the meta-GGAs' by 0.23 to 0.29 eV. It had the right order in 39 of the 41 pairs of one lab's samples that differ by over 0.05 eV. The gap's narrowing by carriers missed our check: for Si in β-Ga₂O₃ and Zn in GaAs, HSE06 gave only about 12% of that inferred from measurements, and the meta-GGAs about 5%. Which of a dopant's carriers are bound, and its own levels, weren't checked against measurements, and one dopant in a cell can't be a mixture of charge states. Mo on 6.25% of In₂O₃'s In sites has no free electrons here in HSE06, though measured Mo-doped films have 2 to 5×10²⁰ cm⁻³. In our tests on F in ZnO and Al in Si, a cutoff of 620 eV with finer grids moved the meta-GGAs' change of gap, Fermi level and mass by at most 1%. For Al in 54 atoms of Si, a finer k-mesh moved HSE06's by 3%, 1% and under 1%. The array's shape matters. For 147 dopants in two shapes of cell, scaled to one concentration, r²SCAN's change of gap differed by a median of 0.012 eV (28% of it), and for one in ten by over 0.04 eV, or more than its own size. Between two shapes of cell, for 120 donors and acceptors in r²SCAN, the dopant's effect on the Fermi level differed by a median of 0.006 eV (2% of its depth), and for one in ten by over 0.04 eV (9%). Its effect on the mass differed by under 4% of the mass for nine in ten. ", "HSE06, a screened hybrid": {"k_mesh": "3×3×3, through Γ", "spin": "It was run without spin.", "outcome": "The dopant mixes so strongly with the host's valence band that its holes are neither clearly free nor clearly bound, so they are given no number, Fermi level or mass.", "undoped_gap_eV": 1.388, "conduction_edge": {"shift_eV": 0.077, "weight_kept_percent": 95, "on_the_dopant_percent": 0.7}, "valence_edge": {"note": "It isn't well defined, since the dopant spreads its weight over levels that lie well apart.", "split_between": [{"shift_eV": -0.511, "weight_percent": 31}, {"shift_eV": 0.572, "weight_percent": 66}]}, "next_valleys": [{"band": "conduction", "at": "0.25 of the way from K to H", "from_the_edge_when_undoped_eV": 0.171, "change_eV": -0.05}, {"band": "valence", "at": "K", "from_the_edge_when_undoped_eV": 0.274, "change_eV": null}]}, "r²SCAN, a meta-GGA": {"k_mesh": "6×6×6, shifted off Γ", "spin": "It was started with a moment, and lost it.", "outcome": "The dopant mixes so strongly with the host's valence band that its holes are neither clearly free nor clearly bound, so they are given no number, Fermi level or mass.", "undoped_gap_eV": 0.998, "conduction_edge": {"shift_eV": 0.069, "weight_kept_percent": 94, "on_the_dopant_percent": 0.6}, "valence_edge": {"note": "It isn't well defined, since the dopant spreads its weight over levels that lie well apart.", "split_between": [{"shift_eV": -0.478, "weight_percent": 26}, {"shift_eV": 0.377, "weight_percent": 70}]}, "next_valleys": [{"band": "conduction", "at": "0.25 of the way from K to H", "from_the_edge_when_undoped_eV": 0.179, "change_eV": -0.05}, {"band": "valence", "at": "K", "from_the_edge_when_undoped_eV": 0.323, "change_eV": null}]}, "TASK, a meta-GGA made for band gaps": {"k_mesh": "6×6×6, shifted off Γ", "spin": "It was started with a moment, and lost it.", "outcome": "The dopant mixes so strongly with the host's valence band that its holes are neither clearly free nor clearly bound, so they are given no number, Fermi level or mass.", "undoped_gap_eV": 1.223, "conduction_edge": {"shift_eV": 0.063, "weight_kept_percent": 93, "on_the_dopant_percent": 0.6, "split_between": [{"shift_eV": 0.045, "weight_percent": 74}, {"shift_eV": 0.102, "weight_percent": 14}]}, "valence_edge": {"note": "It isn't well defined, since the dopant spreads its weight over levels that lie well apart.", "split_between": [{"shift_eV": -0.486, "weight_percent": 28}, {"shift_eV": 0.411, "weight_percent": 68}]}, "next_valleys": [{"band": "conduction", "at": "0.25 of the way from K to H", "from_the_edge_when_undoped_eV": 0.032, "change_eV": -0.047}, {"band": "valence", "at": "K", "from_the_edge_when_undoped_eV": 0.33, "change_eV": null}]}, "LAK, a meta-GGA made for gaps and bonding": {"k_mesh": "6×6×6, shifted off Γ", "spin": "It was started with a moment, and lost it.", "outcome": "Each dopant gives 1 free hole to the host's valence band, or 2.0×10²¹ cm⁻³.", "undoped_gap_eV": 1.062, "gap_change_eV": -0.317, "conduction_edge": {"shift_eV": 0.071, "weight_kept_percent": 94, "on_the_dopant_percent": 0.6}, "valence_edge": {"shift_eV": 0.388, "weight_kept_percent": 71, "on_the_dopant_percent": 14.0, "split_between": [{"shift_eV": -0.492, "weight_percent": 26}, {"shift_eV": 0.388, "weight_percent": 71}]}, "next_valleys": [{"band": "conduction", "at": "0.25 of the way from K to H", "from_the_edge_when_undoped_eV": 0.172, "change_eV": -0.046}, {"band": "valence", "at": "K", "from_the_edge_when_undoped_eV": 0.315, "change_eV": 0.322}], "free_holes": {"undoped_in_a_uniform_background": {"gap_change_eV": 0.002, "fermi_level_below_the_valence_edge_eV": 0.471, "optical_mass_in_electron_masses": 1.07, "unscreened_plasma_energy_eV": 1.62}, "undoped_with_rigid_bands": {"fermi_level_below_the_valence_edge_eV": 0.464, "optical_mass_in_electron_masses": 1.05, "optical_mass_by_axis": {"across c": 0.9, "along c": 1.55}, "unscreened_plasma_energy_eV": 1.63, "states_at_the_fermi_level_per_eV_cm3": 1.3e+22}}, "notes": ["We couldn't follow the unfolded band at the sampled k-points, where the dopant mixes strongly with it or another band crosses it, so it's given no Fermi level or mass."]}}, "run_times": ["PBEsol relaxation of a doped cell in VASP, 7 runs (72 atoms): 405 to 2,273 s each on 8 vCPUs (AMD EPYC).", "r²SCAN+rVV10 relaxation of a doped cell in VASP, 2 runs (72 atoms): 2,075 to 6,747 s each on 32 vCPUs (AMD EPYC, Intel Xeon).", "r²SCAN+rVV10 relaxation of a doped cell in VASP (24 atoms): 497 s on 8 vCPUs (AMD EPYC).", "r²SCAN bands of the doped cell in VASP (24 atoms): 364 s on 16 vCPUs (Intel Xeon).", "r²SCAN+rVV10 relaxation of a doped cell in VASP (24 atoms): 208 s on 16 vCPUs (Intel Xeon).", "r²SCAN+rVV10 stress of the doped cell in VASP (24 atoms): 1,119 s on 16 vCPUs (AMD EPYC).", "r²SCAN+rVV10 stress of the undoped cell in VASP (24 atoms): 398 s on 16 vCPUs (Intel Xeon).", "r²SCAN bands of the doped cell in VASP (24 atoms): 481 s on 32 vCPUs (AMD EPYC).", "r²SCAN bands of the undoped cell in VASP (24 atoms): 236 s on 16 vCPUs (Intel Xeon).", "r²SCAN bands of the undoped cell with carriers in a uniform background in VASP (24 atoms): 290 s on 16 vCPUs (AMD EPYC).", "TASK bands of the doped cell in VASP (24 atoms): 308 s on 32 vCPUs (AMD EPYC).", "TASK bands of the undoped cell in VASP (24 atoms): 282 s on 16 vCPUs (AMD EPYC).", "TASK bands of the undoped cell with carriers in a uniform background in VASP (24 atoms): 294 s on 16 vCPUs (AMD EPYC).", "LAK bands of the doped cell in VASP (24 atoms): 326 s on 32 vCPUs (Intel Xeon).", "LAK bands of the undoped cell in VASP (24 atoms): 265 s on 16 vCPUs (AMD EPYC).", "LAK bands of the undoped cell with carriers in a uniform background in VASP (24 atoms): 400 s on 16 vCPUs (AMD EPYC).", "HSE06 bands of the doped cell in VASP (24 atoms): 2,760 s on 32 vCPUs (Intel Xeon).", "HSE06 bands of the undoped cell in VASP (24 atoms): 3,048 s on 32 vCPUs (AMD EPYC).", "HSE06 bands of the undoped cell with carriers in a uniform background in VASP (24 atoms): 2,739 s on 32 vCPUs (AMD EPYC)."]}